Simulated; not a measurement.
{"formula": "Pd5InGe", "space_group": "P4/mmm", "property": "optical response and colour of a metal", "method": {"name": "r²SCAN", "program": "dft", "known_error": "In our tests on 21 metals, its reflectance near 633 nm missed the measured one by 4 percentage points in the median, but by 19 to 28 in copper, TiN and AuAl₂, and in an earlier test by 38 in VN."}, "notes": ["The spectrum is that of independent particles, without local fields or spin–orbit coupling. The free electrons' damping isn't calculated, but taken as 0.1 eV. The transitions between bands are smeared by 0.1 eV, and their lifetimes, which would smooth peaks and dips, are left out.", "A reflectance is a flat surface's at normal incidence, and the colour is that of its mirror reflection in daylight. They and ε are means over polarisations. The film is free-standing and has that mean ε, and the sunlight is AM1.5G. The sphere is far smaller than the wavelength, and a value for a range is a mean over photon energy.", "The lowest plasmon is taken as the first energy at which ε₁ rises through zero with an ε₂ under 2, or under 5 if that zero is sharp."], "values": {"unscreened_plasma_energy_of_free_electrons_eV": 5.3, "least_unscreened_plasma_energy_over_polarisations_eV": 5.19, "polarisation_of_plasmon_and_onset": "none, as they are those of the mean ε", "lowest_plasmon_eV": null, "interband_onset_eV": null, "reflectance_percent": {"450 nm": 60, "550 nm": 63, "633 nm": 66, "650 nm": 66}, "permittivity_at_633_nm": {"ε1": -10, "ε2": 25}, "interband_ε2": {"0.5 eV": 15, "0.75 eV": 24, "1 eV": 44, "1.25 eV": 24, "1.5 eV": 26, "2 eV": 23, "3 eV": 9.0, "5 eV": 5.0}, "plasmonic_quality_−ε1/ε2_at_633_nm": 0.41, "colour_CIELAB": {"L*": 84, "a*": 0, "b*": 3, "C*": 3}, "sunlight_absorbed_by_an_opaque_piece_percent": 37, "daylight_through_a_10_nm_film_percent": 22, "width_of_hyperbolic_range_eV": 0.0, "absorption_of_a_small_sphere_in_water_um2_per_um3": {"400 to 700 nm": 18, "700 to 1350 nm": 4.6}, "mean_interband_ε2_from_800_to_2500_nm": 27}, "structure": {"cell": {"a": 4.02, "c": 6.978}, "sites": [["Pd", "1a", 0, 0, 0], ["Pd", "4i", 0, 0.5, 0.288], ["In", "1c", 0.5, 0.5, 0], ["Ge", "1b", 0, 0, 0.5]], "relaxed_in": "r²SCAN", "starting_structure": "a calculated one, made by putting other elements into a structure from the Materials Project or the Crystallography Open Database and relaxing it with the learned potential PET-OMat"}, "ground_state": {"method": "r²SCAN", "program": "dft", "energy_above_hull_meV_per_atom": 0, "magnetic_order": "none"}, "notes_on_the_results": {"notes": ["The free electrons' plasma energy is 5.30 eV (5.2 across c and 5.5 along c). The mean ε₁ first rises through zero at 0.85 eV, but with an ε₂ of 36 that is too damped to count as a plasmon. The mean ε has no plasmon up to 24 eV.", "Up to 8 eV, the mean ε₂ of the transitions between bands has local peaks of 44 at 1.0 eV and 33 at 1.7 eV. It is already over 1 at 0.3 eV, the lowest energy that is looked at, so no onset is given.", "The absorption of a small sphere of it in water has no strong, clear peak between 0.5 and 5 eV, but rises to 82 μm² per μm³ by 5 eV. The sphere's plasmon needs ε₁ near −3.5 and a small ε₂.", "From 5.31 eV to 5.85 eV, ε₁ is negative for one polarisation and positive for another, and that is the widest of several such stretches. But to count as hyperbolic it has to be larger in size than ε₂ in both, and no such range is 0.05 eV wide. Within that stretch it comes nearest at 5.40 eV, where ε is −0.41 + 4.8i across c and 0.37 + 4.2i along c."]}, "run_times": {"this_property": ["r²SCAN single point with independent-particle optics (7 atoms, 512 k-points, 60 empty bands): 8.0 min on 4 vCPUs (AMD EPYC)."]}}